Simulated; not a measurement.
{"formula": "SrPdGa3", "space_group": "Cmcm", "property": "relaxed structure and formation energy", "method": {"name": "r²SCAN", "program": "dft", "known_error": "On alloys and other crystals with few anions or none in our tests, it missed measured formation enthalpies by 0.05 eV per atom and volumes by 1.5% on average."}, "notes": ["A learned potential took the relaxation's first steps, and DFT finished it. No distortion of lower symmetry was looked for, except any that an order of spins or orbitals brings, so the crystal may be unstable against one.", "The hull is built from a list of measured and predicted phases of these elements, in the same method. Most of those were relaxed by a learned potential and then loosely by DFT, which in a few left the potential's cell as it was.", "In our tests the cohesive energies of 22 transition metals missed by 0.4 eV per atom on average, and a compound carries its elements' errors in proportion.", "The states at the Fermi level are averaged over about 0.1 eV.", "A label such as Ga1 counts that element's sites, in the structure's order.", "Our list of phases has no other structure of this formula, so none was compared."], "structure": {"cell": {"a": 6.437, "b": 10.433, "c": 6}, "sites": [["Sr", "4c", 0, 0.2356, 0.25], ["Pd", "4c", 0, 0.901, 0.25], ["Ga", "4c", 0, 0.6595, 0.25], ["Ga", "8e", 0.2799, 0, 0]], "relaxed_in": "r²SCAN", "before_relaxation": {"source": "a calculated one from the Materials Project", "space_group": "Cmcm", "cell": {"a": 6.437, "b": 10.414, "c": 6.011}, "sites": [["Sr", "4c", 0, 0.2352, 0.25], ["Pd", "4c", 0, 0.9022, 0.25], ["Ga", "4c", 0, 0.6607, 0.25], ["Ga", "8e", 0.281, 0, 0]]}}, "values": {"formation_energy_eV_per_atom": -0.659, "energy_above_hull_meV_per_atom": 0, "cohesive_energy_eV_per_atom": 3.54, "band_gap_eV": 0.0, "states_at_fermi_level_per_eV_per_atom": 0.27, "unenhanced_sommerfeld_coefficient_mJ_per_K2_per_mol_of_atoms": 0.63, "density_g_per_cm3": 6.65, "volume_Å3_per_atom": 20.15, "magnetic_order": "none", "dimensions_of_bonding": 3, "is_polar": false, "nearest_neighbours_Å": {"Pd–Ga": 2.52, "Sr–Ga": 3.19}, "neighbours": {"Sr": "12 Ga at 3.19 to 3.44 Å and 5 Pd (2 at 3.32, 1 at 3.49 and 2 at 3.65 Å)", "Pd": "5 Ga (1 at 2.52 and 4 at 2.56 Å), 5 Sr (2 at 3.32, 1 at 3.49 and 2 at 3.65 Å) and 2 Pd at 3.64 Å", "Ga1": "1 Pd at 2.52 Å, 4 Ga at 2.65 Å and 4 Sr (2 at 3.19 and 2 at 3.31 Å)", "Ga2": "2 Pd at 2.56 Å, 5 Ga (2 at 2.65, 1 at 2.83 and 2 at 3.00 Å) and 4 Sr (2 at 3.40 and 2 at 3.44 Å)"}, "lowest_mixture_of_other_formulas": [{"formula": "Sr2Pd3Ga5", "space_group": "Ibam", "share_of_atoms": 0.667, "formation_energy_eV_per_atom": -0.704, "structure_is_from": "Alexandria"}, {"formula": "SrGa4", "space_group": "I4/mmm", "share_of_atoms": 0.333, "formation_energy_eV_per_atom": -0.479, "structure_is_from": "the Materials Project"}], "energy_above_that_mixture_meV_per_atom": -30}, "notes_on_the_results": {"notes": ["The formation energy is relative to fcc Sr (ferromagnetic in r²SCAN, unlike the real metal; the moments lower it by about 8 meV per atom), fcc Pd (ferromagnetic in r²SCAN, unlike the real metal; the moments lower it by about 10 meV per atom) and α-Ga.", "The relaxed crystal is itself among the listed phases, one from the Materials Project, and the Materials Project or the COD lists a sample in its space group.", "No moments survive from a start with parallel spins.", "Its electrons could fill whole bands, but these overlap the next by at least 1.93 eV."]}, "run_times": {"relaxation_and_ground_state": ["r²SCAN single point, 4 runs (10 atoms): from 6 s (180 k-points, light settings) to 19 s (448 k-points) on 4 vCPUs (AMD EPYC), summing to 55 s.", "r²SCAN relaxation (10 atoms, 180 k-points, 4 steps): 19 s on 16 vCPUs (Intel Xeon).", "r²SCAN single point with band energies (10 atoms, 240 k-points, bands at 211 k-points): 23 s on 16 vCPUs (AMD EPYC).", "Together these used 15 vCPU-minutes."]}}